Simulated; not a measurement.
{"formula": "MgHg3Se4", "space_group": "P-43m", "property": "point defect", "of": {"defect": "Ce on Hg's site"}, "method": {"name": "HSE06 supercell at one k-point, with the atoms held where r²SCAN+rVV10 left them after a search in PBEsol, and corrected for its size", "program": "VASP 6.6.1, with our DFT code for the band gap and the permittivities, and pydefect 0.10.1 for the correction", "known_error": "Levels of a 4f shell weren't checked against measurement, but in r²SCAN Eu's lay 1.1 and 2.9 eV nearer the valence band, in two crystals, than an empirical model of spectra puts them."}, "notes": ["Charges from +2 to 0 were calculated, in a supercell of 48 atoms whose images lie 10.5 Å apart. There, at one mean-value k-point, away from Γ, VASP relaxed 13 defect structures with PBEsol, and then, with r²SCAN+rVV10, the best at each charge that the defect held. A relaxation stops, often at its first step in the second functional, once it is predicted to gain under 4 meV more in the first or 8 meV in the second, and that gain is counted. One that runs out of steps may have up to 50 meV left. The size correction (after Kumagai and Oba) uses a static permittivity of 18.2, from our DFT code's perturbation theory with r²SCAN. That functional gives this crystal a direct gap of only 0.33 eV, so the permittivity is a rough one, from a coarse k-mesh that avoids the points of high symmetry.", "Where Ce has a partly filled d or f shell, its levels are less sure, since its structures and spins come from semilocal functionals, and a hybrid too can misplace such a shell. Spin–orbit coupling is left out, though it is strong in the f shell of Ce.", "Only the nearest neighbours are listed, so longer bonds may be left out.", "The remaining notes are on the crystal's structure and ground state.", "The ground state's two gaps alone don't show whether spin–orbit coupling has inverted the bands."], "caution": "Some of these results are doubtful; see the notes after them.", "values": {"host_band_gap_eV": 0.77, "stable_charges": [1, 0], "further_charges_may_be_stable": true, "transition_levels": [{"charges": "+1/0", "above_valence_band_eV": null, "below_conduction_band_eV": null}]}, "structure": {"cell": {"a": 6.089}, "sites": [["Mg", "1a", 0, 0, 0], ["Hg", "3c", 0, 0.5, 0.5], ["Se", "4e", 0.2437, 0.2437, 0.2437]], "relaxed_in": "r²SCAN+rVV10", "starting_structure": "a calculated one, made by putting other elements into a structure from the Materials Project or the Crystallography Open Database and relaxing it with the learned potential PET-OMat"}, "ground_state": {"method": "r²SCAN+rVV10", "program": "our DFT code", "energy_above_hull_meV_per_atom": 37, "magnetic_order": "none"}, "notes_on_the_results": {"notes": ["VASP then ran HSE06 on three of the defect's structures and on the perfect cell, with the atoms held. Those are the states that were stable in r²SCAN or might become so, with any other spin that lay lowest in PBEsol but that neither of the two could hold, and the hybrid hasn't tested any other charge. The valence-band top is the perfect cell's highest level, moved by r²SCAN's step from its k-point to the true top, and the gap of 0.8 eV is HSE06's by our DFT code. These values leave out spin–orbit coupling, which narrows the ground state's gap by 0.10 eV.", "As the Fermi level rises through the gap, the defect's charge goes from +1 to 0. (+1/0) isn't settled: at a charge of 0, a further electron may well be held like the one before it, but this method can't show by how much. It isn't known whether the defect can turn negative.", "Counting from the valence-band top, the study from r²SCAN+rVV10's energies, in the same gap, has (+1/0) not settled.", "At a charge of +1, with one unpaired electron and 98% of the atoms' spin on one Ce, it has 4 Se at 2.83 Å, where Hg had 4 Se at 2.66 Å.", "These further numbers aren't settled. By HSE06's own states, at +2, +1 and 0, (+1/0) lies 1.41 eV inside the conduction band. The energy of so spread an electron depends on the cell. At its one k-point, the perfect crystal's lowest empty level lies 1.72 eV above the conduction-band bottom, and the electron gains up to 0.10 eV by exchange with itself.", "Another form of this crystal is 1 meV per atom lower, so this one may be unstable to a distortion that this supercell can't hold.", "The remaining notes are on the crystal's structure and ground state.", "In r²SCAN+rVV10, a gap as narrow as this crystal's is often half the real one, or less."]}, "run_times": {"this_property": ["Our DFT code, r²SCAN single point, 2 runs (8 atoms): 5 s (54 k-points) and 7 s (256 k-points) on 4 vCPUs (AMD EPYC).", "Our DFT code, r²SCAN single point with band energies, 3 runs (8 atoms, 5×5×5 k-mesh): from 6 s (bands at 2 k-points) to 10 s (bands at 36 k-points) on 4 vCPUs (AMD EPYC), summing to 25 s.", "Our DFT code, HSE06 single point with band energies (8 atoms, 5×5×5 k-mesh, bands at 1 k-point): 47 s on 16 vCPUs (AMD EPYC).", "Our DFT code, r²SCAN single point with band energies (8 atoms, 5×5×5 k-mesh, bands at 4 k-points): 7 s on 4 vCPUs (AMD EPYC).", "Our DFT code, r²SCAN DFPT permittivity and Born charges with their ground state (8 atoms, 32 k-points): 3.6 min on 4 vCPUs (AMD EPYC).", "Our DFT code, r²SCAN DFPT Γ-point phonons with their ground state (8 atoms, 32 k-points): 11 min on 4 vCPUs (AMD EPYC).", "pydefect, finite-size charge corrections, 11 runs: 2 to 4 s each on 4 vCPUs, summing to 27 s.", "Its runs, timed or not, include those on the perfect crystal, and the semilocal search for the defect's structures."]}}